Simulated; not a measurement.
{"subject": "Diffusion of Ni along the coincidence interface of Rh(111) with Ta-terminated WC-type TaN(0001)", "series": ["Solutes and the host's own atoms diffusing along the coincidence interface of Rh(111) with Ta-terminated WC-type TaN(0001), in which the moving element changes", "Diffusion of Ni along interfaces of Rh (fcc), in which the liner or cap changes"], "method": "Plane-wave PAW r²SCAN, at a cutoff of 510 eV, with no spin–orbit coupling, zero-point energy, tunnelling or entropy. The periodic cell has 187 sites and one defect, 10.7 Å from its images. Its size is fixed, as are the atoms at its second interface, 13.3 Å away through the Rh and 10.9 Å on the other side. The perfect crystal's cell has 108 sites, and meshes that are about as dense. A learned potential proposed the defect's forms and the hops between them, some of several atoms at once, from 4.5 Å into the Rh, where heights are negative, to 1.0 Å beyond the interface. The guest wasn't tried on the sites of the TaN or inside that, where it may lie lower. An optimiser of ours then relaxed on r²SCAN's forces the forms that might be lowest, and the forms and saddles of the lowest routes, aiming at 0.03 eV/Å, on 4 k-points and with a Gaussian smearing of 0.25 eV. It passed by those of the host's hops that the potential, corrected by the case's DFT results, put about 0.3 eV or more under their route's top. Hops in which atoms pass from site to site in a ring round the cell were left out. Each relaxed hop was traced from end to end, in steps that move no atom by more than about 1 Å, so a short one may have no points but its ends and its top. No frequencies were calculated. Each energy is a single point on 25 k-points, with a search for lower electronic states, extrapolated from a smearing of 0.15 eV. There the program solves a few k-points and interpolates to the rest, and the search's trials take a coarser mesh. The other methods are such single points on r²SCAN's deciding structures, on 25 k-points, scaled to their own volume of Rh: PBEsol (480 eV, lengths × 0.9943) and RPBE (480 eV, lengths × 1.0142). Lengths, charges and moments are r²SCAN's. A route is a chain of hops that carries Ni on without end, at least partly along the named direction, and its migration barrier is its highest point over that defect's lowest form. A guest and its vacancy or extra atom travel together, within about half the cell's width, so routes on which they part are left out. Each activation energy counts from the lowest state in its own cell, so where the interface binds the mover it can have a higher one than the crystal and still carry more. An activation energy adds the cost of forming that defect from the lowest state of Ni in the same cell, with the host's atoms taken from or given to the perfect crystal.", "known_errors": "In random cases without a gap, a second search, twice as hard and on another potential, changed the easiest direction's value by 0.03 eV on average (2% of the mean value), and by over 0.1 eV in 4 of 32, and the other direction's by 0.02 eV on average (1% of the mean value), and by over 0.1 eV in 3 of 32. In tests, mostly of metals' grain boundaries, a new search in a cell of about twice the area changed the easiest direction's value by 0.15 eV on average (8% of the mean value), and by over 0.1 eV in 7 of 12, and the other direction's by 0.13 eV on average (6% of the mean value), and by over 0.1 eV in 3 of 11. One ordered boundary or interface at 0 K isn't a real one, which is more disordered and has many routes.", "lab_check": "This sort missed its lab check, of activation energies along wires' interfaces. Differences between liners or caps were off by 0.39 eV, or 128% of their measured size. Real liners and caps are often amorphous, and ours are crystals.", "clean_interface": {"method": "r²SCAN", "surface_cells_of_wire_and_partner": [16, 13], "angle_between_their_shortest_lattice_vectors_deg": 13.9, "wire_strain_percent": 0, "partner_principal_strains_percent": [1.5, 1.5], "wire_thickness_A": 13.3, "partner_thickness_A": 10.9, "wire_atoms_in_a_full_layer": 16, "wire_atoms_added_at_the_interface": 0, "wires_outer_layers": [{"atoms": 16, "spacing_from_the_partners_first_layer_A": 2.23}], "pairs_across_the_interface": {"Rh-N": {"shortest_A": 3.6}, "Rh-Ta": {"shortest_A": 2.46, "within_3.74_A": {"pairs_per_nm2": 54.0, "mean_A": 2.97}}}, "work_of_separation_J_m2": 5.8, "work_of_parting_one_layer_within_the_wire_J_m2": 3.48, "found_by": "learned potentials' searches over translations and the number of the wire's atoms, with the lowest forms relaxed in r²SCAN. The orientation and termination were chosen, and the interface was kept sharp."}, "in_the_perfect_crystal": [{"defect": "Ni on a site", "searched": {"PET-MAD": {"starts": 5, "forms": 1}, "r²SCAN": {"forms": 1}}, "forms": [{"form": "A", "Ni": {"neighbours_A": {"Rh": [2.67, 2.67, 2.67, 2.67, 2.67, 2.67, 2.67, 2.67, 2.67, 2.67, 2.67, 2.67]}, "next_atom_beyond_those_A": 3.79, "Voronoi_volume_A3": 13.4, "from_the_nearest_Rh_site_A": 0.0, "Bader_charge_e": 0.26, "moment_muB": 0.87}, "over_the_lowest_form_eV": {"r²SCAN": 0.0}}], "lowest_form_over_the_lowest_state_of_Ni_here_eV": {"r²SCAN": 0.0, "PBEsol": 0.0, "RPBE": 0.0}}, {"defect": "Ni in place of Rh, with one Rh vacancy", "searched": {"PET-MAD": {"starts": 20, "forms": 4, "paths": 9}, "r²SCAN": {"forms": 4, "paths": 2}}, "forms": [{"form": "A", "Ni": {"neighbours_A": {"Rh": [2.66, 2.66, 2.66, 2.67, 2.67, 2.67, 2.67, 2.67, 2.67, 2.67, 2.69, 2.69]}, "next_atom_beyond_those_A": 3.79, "Voronoi_volume_A3": 13.5, "from_the_nearest_Rh_site_A": 0.0, "Bader_charge_e": 0.25, "moment_muB": 0.81}, "emptiest_Rh_site_before_it_was_emptied": {"neighbours_A": {"Rh": [2.69, 2.69, 2.69, 2.69, 2.69, 2.69, 2.69, 2.69, 2.69, 2.69, 2.69, 2.69]}, "next_atom_beyond_those_A": 3.8, "Voronoi_volume_A3": 13.7}, "nearest_atom_to_that_site_now_A": 2.64, "Ni_to_that_A": 4.65, "over_the_lowest_form_eV": {"r²SCAN": 0.0}}, {"form": "B", "Ni": {"neighbours_A": {"Rh": [2.66, 2.66, 2.66, 2.66, 2.67, 2.67, 2.67, 2.67, 2.67, 2.67, 2.69, 2.69]}, "next_atom_beyond_those_A": 3.79, "Voronoi_volume_A3": 13.5, "from_the_nearest_Rh_site_A": 0.01, "Bader_charge_e": 0.28, "moment_muB": 0.91}, "emptiest_Rh_site_before_it_was_emptied": {"neighbours_A": {"Rh": [2.69, 2.69, 2.69, 2.69, 2.69, 2.69, 2.69, 2.69, 2.69, 2.69, 2.69, 2.69]}, "next_atom_beyond_those_A": 3.8, "Voronoi_volume_A3": 13.7}, "nearest_atom_to_that_site_now_A": 2.64, "Ni_to_that_A": 5.36, "over_the_lowest_form_eV": {"r²SCAN": 0.01}}, {"form": "C", "Ni": {"neighbours_A": {"Rh": [2.63, 2.63, 2.63, 2.63, 2.65, 2.65, 2.68, 2.68, 2.68, 2.68, 2.71]}, "next_atom_beyond_those_A": 3.74, "Voronoi_volume_A3": 14.3, "from_the_nearest_Rh_site_A": 0.03, "Bader_charge_e": 0.25, "moment_muB": 0.79}, "emptiest_Rh_site_before_it_was_emptied": {"neighbours_A": {"Rh": [2.69, 2.69, 2.69, 2.69, 2.69, 2.69, 2.69, 2.69, 2.69, 2.69, 2.69, 2.69]}, "next_atom_beyond_those_A": 3.8, "Voronoi_volume_A3": 13.7}, "nearest_atom_to_that_site_now_A": 2.63, "Ni_to_that_A": 2.65, "over_the_lowest_form_eV": {"r²SCAN": 0.05}}], "lowest_form_over_the_lowest_state_of_Ni_here_eV": {"r²SCAN": 1.8, "PBEsol": 2.03, "RPBE": 1.68}, "main_hops": [{"hop": 1, "between_forms": ["C", "C"], "atoms_that_move_A": [["Ni", 2.62]], "Ni_at_the_top": {"neighbours_A": {"Rh": [2.41, 2.41, 2.41, 2.41, 2.91, 2.91, 2.91, 2.91]}, "next_atom_beyond_those_A": 3.53, "Voronoi_volume_A3": 16.7, "Bader_charge_e": 0.37, "moment_muB": 1.08}, "top_over_its_two_ends_eV": {"r²SCAN": [1.12, 1.12]}, "top_over_the_lowest_form_eV": {"r²SCAN": 1.16}}, {"hop": 2, "between_forms": ["C", "C"], "atoms_that_move_A": [["Rh", 2.58]], "Rh_at_the_top": {"neighbours_A": {"Ni": [2.38], "Rh": [2.44, 2.47, 2.54, 2.78, 2.78, 3.04, 3.04]}, "next_atom_beyond_those_A": 3.4, "Voronoi_volume_A3": 17.1, "Bader_charge_e": 0.05, "moment_muB": 0.38}, "top_over_its_two_ends_eV": {"r²SCAN": [1.59, 1.59]}, "top_over_the_lowest_form_eV": {"r²SCAN": 1.63}}], "lowest_route_in_any_direction": {"hops_in_a_repeat": 4, "repeat_A": 2.69, "highest_hop": 2, "migration_barrier_eV": {"r²SCAN": 1.63, "PBEsol": 1.74, "RPBE": 1.52}}}, {"defect": "Ni as an interstitial, or on a site beside an interstitial Rh atom", "not_calculated": "The learned potential put this defect's forms, and any routes that it found, over 1 eV above another's."}], "at_the_interface": [{"defect": "Ni on a site", "searched": {"PET-MAD": {"starts": 28, "forms": 12}, "r²SCAN": {"forms": 5}}, "forms": [{"form": "A", "Ni": {"height_A": -1.38, "neighbours_A": {"Ta": [2.45], "Rh": [2.54, 2.54, 2.58, 2.62, 2.63, 2.64, 2.64, 2.65, 2.69]}, "next_atom_beyond_those_A": 3.63, "Voronoi_volume_A3": 13.4, "from_the_nearest_Rh_site_A": 0.17, "Bader_charge_e": -0.06, "moment_muB": 0.0}, "over_the_lowest_form_eV": {"r²SCAN": 0.0}}, {"form": "B", "Ni": {"height_A": -3.46, "neighbours_A": {"Rh": [2.58, 2.6, 2.63, 2.64, 2.65, 2.66, 2.66, 2.68, 2.7, 2.71, 2.74, 2.75]}, "next_atom_beyond_those_A": 3.72, "Voronoi_volume_A3": 13.4, "from_the_nearest_Rh_site_A": 0.02, "Bader_charge_e": 0.23, "moment_muB": 0.7}, "over_the_lowest_form_eV": {"r²SCAN": 0.07}}], "lowest_form_over_the_lowest_state_of_Ni_here_eV": {"r²SCAN": 0.0, "PBEsol": 0.0, "RPBE": 0.0}}, {"defect": "Ni in place of Rh, with one Rh vacancy", "searched": {"PET-MAD": {"starts": 292, "forms": 304, "paths": 657}, "r²SCAN": {"forms": 25, "paths": 13, "further_tops_looked_at": 11}}, "forms": [{"form": "A", "Ni": {"height_A": -1.35, "neighbours_A": {"Ta": [2.45], "Rh": [2.52, 2.54, 2.56, 2.57, 2.61, 2.64, 2.67, 2.69]}, "next_atom_beyond_those_A": 3.46, "Voronoi_volume_A3": 14.3, "from_the_nearest_Rh_site_A": 0.12, "Bader_charge_e": -0.07, "moment_muB": 0.0}, "emptiest_Rh_site_before_it_was_emptied": {"height_A": -1.27, "neighbours_A": {"Ta": [2.46], "Rh": [2.62, 2.63, 2.64, 2.66, 2.66, 2.68, 2.7, 2.71, 2.72]}, "next_atom_beyond_those_A": 3.44, "Voronoi_volume_A3": 14.2}, "nearest_atom_to_that_site_now_A": 2.3, "Ni_to_that_A": 2.75, "over_the_lowest_form_eV": {"r²SCAN": 0.0}}, {"form": "B", "Ni": {"height_A": -1.17, "neighbours_A": {"Rh": [2.38, 2.41, 2.49, 2.5, 2.58, 2.69, 2.72], "Ta": [2.62, 2.81]}, "next_atom_beyond_those_A": 2.99, "Voronoi_volume_A3": 13.3, "from_the_nearest_Rh_site_A": 0.24, "Bader_charge_e": -0.07, "moment_muB": -0.0}, "emptiest_Rh_site_before_it_was_emptied": {"height_A": -1.13, "neighbours_A": {"Ta": [2.48, 3.06, 3.14], "Rh": [2.61, 2.62, 2.69, 2.7, 2.71, 2.75, 2.76, 2.77, 2.8]}, "next_atom_beyond_those_A": 3.75, "Voronoi_volume_A3": 14.5}, "nearest_atom_to_that_site_now_A": 1.66, "Ni_to_that_A": 2.95, "host_atoms_well_off_their_sites": 2, "over_the_lowest_form_eV": {"r²SCAN": 0.52}}, {"form": "C", "Ni": {"height_A": -1.15, "neighbours_A": {"Rh": [2.32, 2.47, 2.51, 2.53, 2.64, 2.72, 2.76], "Ta": [2.48]}, "next_atom_beyond_those_A": 3.08, "Voronoi_volume_A3": 13.6, "from_the_nearest_Rh_site_A": 1.02, "Bader_charge_e": -0.06, "moment_muB": -0.0}, "emptiest_Rh_site_before_it_was_emptied": {"height_A": -1.13, "neighbours_A": {"Ta": [2.48, 3.06, 3.14], "Rh": [2.61, 2.62, 2.69, 2.7, 2.71, 2.75, 2.76, 2.77, 2.8]}, "next_atom_beyond_those_A": 3.75, "Voronoi_volume_A3": 14.5}, "nearest_atom_to_that_site_now_A": 1.71, "Ni_to_that_A": 4.44, "host_atoms_well_off_their_sites": 3, "over_the_lowest_form_eV": {"r²SCAN": 0.9}}], "lowest_form_over_the_lowest_state_of_Ni_here_eV": {"r²SCAN": 1.43, "PBEsol": 1.52, "RPBE": 1.37}, "main_hops": [{"hop": 1, "between_forms": ["one that isn't listed", "one that isn't listed"], "atoms_that_move_A": [["Rh", 2.43], ["Rh", 2.37]], "Rh_at_the_top": {"height_A": -0.99, "neighbours_A": {"Ta": [2.53, 2.71, 3.17], "Rh": [2.64, 2.64, 2.67, 2.75, 2.81, 2.86, 3.02, 3.21]}, "next_atom_beyond_those_A": 3.26, "Voronoi_volume_A3": 15.7, "Bader_charge_e": -0.45, "moment_muB": -0.0}, "top_over_the_lowest_form_eV": {"r²SCAN": 1.33}}, {"hop": 2, "between_forms": ["one that isn't listed", "one that isn't listed"], "atoms_that_move_A": [["Rh", 2.44], ["Rh", 2.2]], "Rh_at_the_top": {"height_A": -1.11, "neighbours_A": {"Rh": [2.58, 2.6, 2.63, 2.65, 2.79, 2.81, 2.92, 3.03, 3.14], "Ta": [2.58, 2.84, 3.09]}, "next_atom_beyond_those_A": 3.71, "Voronoi_volume_A3": 15.3, "Bader_charge_e": -0.4, "moment_muB": -0.0}, "top_over_the_lowest_form_eV": {"r²SCAN": 1.34}}, {"hop": 3, "between_forms": ["one that isn't listed", "one that isn't listed"], "atoms_that_move_A": [["Rh", 1.62], ["Rh", 1.51], ["Rh", 0.94]], "Rh_at_the_top": {"height_A": -1.02, "neighbours_A": {"Ni": [2.38], "Rh": [2.53, 2.65, 2.72, 2.78, 3.04], "Ta": [2.6, 2.65]}, "next_atom_beyond_those_A": 3.08, "Voronoi_volume_A3": 15.4, "Bader_charge_e": -0.51, "moment_muB": 0.11}, "top_over_the_lowest_form_eV": {"r²SCAN": 1.35}}, {"hop": 4, "between_forms": ["C", "B"], "atoms_that_move_A": [["Ni", 1.97], ["Rh", 1.74], ["Rh", 1.27], ["Rh", 0.92]], "Ni_at_the_top": {"height_A": -1.1, "neighbours_A": {"Rh": [2.39, 2.4, 2.48, 2.51, 2.7], "Ta": [2.64, 2.74, 2.98]}, "next_atom_beyond_those_A": 3.09, "Voronoi_volume_A3": 14.5, "Bader_charge_e": -0.08, "moment_muB": 0.0}, "top_over_its_two_ends_eV": {"r²SCAN": [0.49, 0.87]}, "top_over_the_lowest_form_eV": {"r²SCAN": 1.39}}], "lowest_route_along_[-101]": {"highest_hop": 4, "migration_barrier_eV": {"r²SCAN": 1.39, "PBEsol": 1.58, "RPBE": 1.24}}, "lowest_route_along_[1-21]": {"highest_hop": 4, "migration_barrier_eV": {"r²SCAN": 1.39, "PBEsol": 1.58, "RPBE": 1.24}}}, {"defect": "Ni as an interstitial, or on a site beside an interstitial Rh atom", "not_calculated": "The learned potential put this defect's forms, and any routes that it found, over 1 eV above another's."}], "result": {"in the perfect crystal": {"carried_in_r²SCAN_by": "Ni in place of Rh, with one Rh vacancy", "activation_energy_eV": {"r²SCAN": 3.44, "PBEsol": 3.77, "RPBE": 3.19}}, "along [-101]": {"carried_in_r²SCAN_by": "Ni in place of Rh, with one Rh vacancy", "activation_energy_eV": {"r²SCAN": 2.82, "PBEsol": 3.1, "RPBE": 2.61}}, "along [1-21]": {"carried_in_r²SCAN_by": "Ni in place of Rh, with one Rh vacancy", "activation_energy_eV": {"r²SCAN": 2.82, "PBEsol": 3.1, "RPBE": 2.61}}, "segregation_energy_eV_negative_if_bound": {"r²SCAN": -0.19, "PBEsol": -0.29, "RPBE": -0.19}, "easiest_top_over_the_lowest_state_in_the_perfect_crystal_eV": {"r²SCAN": 2.63, "PBEsol": 2.82, "RPBE": 2.42}, "easiest_direction_less_the_perfect_crystal_eV": {"r²SCAN": -0.61, "PBEsol": -0.67, "RPBE": -0.59}, "agreement": "The methods agree on the sign. In r²SCAN, PBEsol and RPBE the activation energy is lower along the interface. They span 0.08 eV, or 12% of the largest.", "with_the_segregation_energy_counted": {"about": "That difference plus the segregation energy is the change in the activation energy of the flux of Ni, while it's dilute and in equilibrium with the perfect crystal. A strongly bound one soon fills its sites, and then gains less.", "easiest_direction_less_the_perfect_crystal_eV": {"r²SCAN": -0.81, "PBEsol": -0.95, "RPBE": -0.78}, "agreement": "The methods agree on the sign. In r²SCAN, PBEsol and RPBE that flux has a lower activation energy along the interface. They span 0.17 eV, or 18% of the largest."}, "log10_rates": {"about": "The common logarithm of (kT/h) exp(−E/kT), per second, with that activation energy as E. The prefactor is assumed, and entropies and correlation are left out, so it may be off by a few powers of ten.", "at_100_C": {"easiest direction": {"r²SCAN": -25.2, "PBEsol": -29.0, "RPBE": -22.4, "spread": 6.6}, "perfect crystal": {"r²SCAN": -33.6, "PBEsol": -38.0, "RPBE": -30.2, "spread": 7.8}}, "at_400_C": {"easiest direction": {"r²SCAN": -8.0, "PBEsol": -10.1, "RPBE": -6.4, "spread": 3.7}, "perfect crystal": {"r²SCAN": -12.6, "PBEsol": -15.1, "RPBE": -10.7, "spread": 4.4}}}}, "structures": {"of": "Ni in place of Rh, with one Rh vacancy, at the interface, relaxed in r²SCAN", "cell_A": [[10.7495, 0.0, 0.0], [-5.3747, 9.3093, 0.0], [-5.3747, 3.1031, 24.1894]], "interface_at_z_A": 12.09, "symbols": "N N N N N N N N N N N N N Ta Ta Ta Ta Ta Ta Ta Ta Ta Ta Ta Ta Ta Rh Rh Rh Rh Rh Rh Rh Rh Rh Rh Rh Rh Rh Rh Rh Rh Ta Ta Ta Ta Ta Ta Ta Ta Ta Ta Ta Ta Ta N N N N N N N N N N N N N Ta Ta Ta Ta Ta Ta Ta Ta Ta Ta Ta Ta Ta N N N N N N N N N N N N N Ta Ta Ta Ta Ta Ta Ta Ta Ta Ta Ta Ta Ta Rh Rh Rh Rh Rh Rh Rh Rh Rh Rh Rh Rh Rh Rh Rh Rh Rh Rh Rh Rh Rh Rh Rh Rh Rh Rh Rh Rh Rh Rh Rh Rh Rh Rh Rh Rh Rh Rh Rh Rh Rh Rh Rh Rh Rh Rh Rh Rh Rh Rh Rh Rh Rh Rh Rh Rh Rh Rh Rh Rh Rh Rh Rh Rh Rh Rh Rh Rh Rh Rh Rh Rh Rh Rh Rh Rh Rh Rh Ni", "lowest_form_A": [[-4.19, 4.28, 20.4], [-6.25, 6.43, 20.37], [3.67, 3.55, 20.37], [2.47, 8.57, 20.37], [1.62, 5.72, 20.35], [0.8, 2.88, 20.37], [0.4, 10.71, 20.4], [-0.43, 7.85, 20.37], [-1.28, 5.03, 20.37], [-7.46, 11.48, 20.4], [-2.5, 10.01, 20.39], [-3.35, 7.15, 20.39], [-5.4, 9.31, 20.39], [-2.53, 3.9, 21.87], [-4.65, 5.93, 21.86], [5.28, 3.03, 21.87], [-6.62, 8.07, 21.86], [3.23, 5.2, 21.83], [-2.97, 11.68, 21.86], [-8.63, 10.22, 21.87], [1.27, 7.37, 21.83], [0.37, 4.59, 21.83], [-5.81, 11.04, 21.86], [-0.8, 9.49, 21.86], [-1.66, 6.72, 21.86], [-3.75, 8.82, 21.84], [0.38, 0.38, 0.05], [-6.38, 5.85, 24.04], [-7.96, 8.1, 24.03], [-3.88, 7.31, 0.05], [3.0, 0.16, 0.05], [-3.61, 5.72, 24.09], [-5.05, 8.05, 24.04], [-6.5, 10.25, 24.09], [0.36, 3.27, 24.04], [-1.03, 5.54, 24.03], [-2.44, 8.08, 24.04], [-3.77, 10.33, 24.04], [3.1, 3.51, 24.03], [1.62, 5.72, 23.97], [0.14, 8.04, 24.04], [-1.14, 10.49, 24.09], [-2.51, 3.93, 13.21], [-4.64, 5.98, 13.21], [5.32, 3.1, 13.05], [-6.63, 8.12, 13.2], [3.24, 5.21, 13.23], [2.42, 2.38, 13.2], [2.09, 10.28, 13.13], [1.27, 7.39, 13.24], [0.37, 4.59, 13.25], [-0.44, 1.74, 13.2], [-0.8, 9.52, 13.2], [-1.66, 6.74, 13.22], [-3.75, 8.84, 13.2], [-4.17, 4.32, 14.64], [4.5, 6.45, 14.69], [3.7, 3.57, 14.65], [2.47, 8.61, 14.67], [1.63, 5.74, 14.72], [0.81, 2.89, 14.69], [0.39, 10.76, 14.61], [-0.42, 7.88, 14.7], [-1.26, 5.05, 14.71], [-2.09, 2.18, 14.64], [-2.5, 10.03, 14.66], [-3.34, 7.17, 14.67], [-5.4, 9.33, 14.66], [-2.51, 3.83, 16.09], [-4.58, 5.97, 16.09], [5.35, 3.1, 16.04], [-6.64, 8.13, 16.09], [3.28, 5.25, 16.09], [2.46, 2.39, 16.08], [2.05, 10.28, 16.06], [1.22, 7.41, 16.1], [0.39, 4.54, 16.1], [-5.81, 10.99, 16.08], [-0.84, 9.55, 16.08], [-1.68, 6.69, 16.1], [-3.75, 8.84, 16.08], [-4.17, 4.29, 17.52], [-6.23, 6.45, 17.53], [3.7, 3.57, 17.52], [2.46, 8.61, 17.52], [1.63, 5.73, 17.53], [0.8, 2.86, 17.53], [0.39, 10.75, 17.51], [-0.44, 7.88, 17.53], [-1.28, 5.02, 17.53], [-7.47, 11.46, 17.52], [-2.5, 10.02, 17.52], [-3.34, 7.16, 17.53], [-5.4, 9.32, 17.53], [-2.52, 3.82, 18.97], [-4.59, 5.96, 18.97], [5.34, 3.09, 18.96], [-6.64, 8.12, 18.97], [3.28, 5.24, 18.96], [-2.92, 11.69, 18.96], [-8.7, 10.26, 18.97], [1.22, 7.4, 18.96], [0.38, 4.54, 18.96], [-5.82, 10.98, 18.97], [-0.85, 9.54, 18.97], [-1.69, 6.68, 18.97], [-3.75, 8.83, 18.97], [-3.76, 8.8, 2.25], [0.28, 1.88, 2.19], [-1.1, 4.17, 2.15], [-2.47, 6.46, 2.18], [-1.02, 8.76, 2.19], [3.0, 1.78, 2.18], [1.63, 4.14, 2.13], [0.27, 6.46, 2.14], [1.66, 8.81, 2.15], [5.68, 1.79, 2.14], [4.3, 4.1, 2.14], [2.96, 6.48, 2.14], [4.33, 8.85, 2.18], [8.34, 1.85, 2.14], [6.96, 4.13, 2.14], [5.6, 6.45, 2.18], [-2.41, 8.0, 4.39], [1.62, 1.04, 4.39], [0.27, 3.38, 4.36], [-1.08, 5.68, 4.37], [0.28, 8.0, 4.36], [4.31, 1.01, 4.36], [2.95, 3.35, 4.35], [1.62, 5.68, 4.36], [2.96, 8.0, 4.35], [7.0, 1.02, 4.34], [5.63, 3.35, 4.34], [4.28, 5.67, 4.35], [-5.12, 8.01, 4.39], [-1.07, 1.05, 4.36], [-2.42, 3.37, 4.34], [-3.78, 5.68, 4.36], [-1.06, 7.22, 6.57], [-2.42, 9.56, 6.56], [1.6, 2.59, 6.56], [0.26, 4.9, 6.58], [1.61, 7.2, 6.57], [0.27, 9.56, 6.54], [4.29, 2.58, 6.54], [2.95, 4.89, 6.58], [4.29, 7.2, 6.56], [2.95, 9.52, 6.53], [6.98, 2.56, 6.51], [5.64, 4.88, 6.54], [-3.76, 7.22, 6.56], [-5.12, 9.54, 6.55], [-1.09, 2.57, 6.54], [-2.42, 4.89, 6.56], [0.24, 6.43, 8.79], [-1.11, 8.81, 8.76], [2.94, 1.81, 8.75], [1.61, 4.11, 8.78], [2.96, 6.44, 8.79], [1.57, 8.75, 8.73], [5.63, 1.8, 8.72], [4.34, 4.13, 8.77], [-5.06, 6.42, 8.75], [4.3, 8.73, 8.73], [8.3, 1.72, 8.69], [-3.77, 4.08, 8.75], [-2.41, 6.44, 8.75], [-3.77, 8.77, 8.73], [0.24, 1.74, 8.75], [-1.08, 4.06, 8.77], [1.59, 5.68, 11.12], [0.17, 8.0, 11.03], [-1.04, 10.52, 10.97], [3.04, 3.46, 11.0], [4.34, 5.71, 11.0], [2.8, 8.01, 11.02], [-3.68, 5.55, 10.99], [-5.08, 7.95, 11.03], [-6.56, 10.2, 10.97], [-2.51, 3.15, 10.9], [-1.06, 5.5, 11.06], [-2.42, 8.01, 11.02], [-3.78, 10.32, 11.02], [0.3, 3.26, 11.03], [1.51, 10.29, 10.75]], "top_of_the_easiest_route_A": [[-4.19, 4.28, 20.4], [-6.25, 6.43, 20.37], [3.67, 3.55, 20.37], [2.47, 8.57, 20.37], [1.62, 5.72, 20.35], [0.8, 2.88, 20.37], [0.4, 10.71, 20.4], [-0.43, 7.85, 20.37], [-1.28, 5.03, 20.37], [-7.46, 11.48, 20.4], [-2.5, 10.01, 20.39], [-3.35, 7.15, 20.39], [-5.4, 9.31, 20.39], [-2.53, 3.9, 21.87], [-4.65, 5.93, 21.86], [5.28, 3.03, 21.87], [-6.62, 8.07, 21.86], [3.23, 5.2, 21.83], [-2.97, 11.68, 21.86], [-8.63, 10.22, 21.87], [1.27, 7.37, 21.83], [0.37, 4.59, 21.83], [-5.81, 11.04, 21.86], [-0.8, 9.49, 21.86], [-1.66, 6.72, 21.86], [-3.75, 8.82, 21.84], [0.38, 0.38, 0.05], [-6.38, 5.85, 24.04], [-7.96, 8.1, 24.03], [-3.88, 7.31, 0.05], [3.0, 0.16, 0.05], [-3.61, 5.72, 24.09], [-5.05, 8.05, 24.04], [-6.5, 10.25, 24.09], [0.36, 3.27, 24.04], [-1.03, 5.54, 24.03], [-2.44, 8.08, 24.04], [-3.77, 10.33, 24.04], [3.1, 3.51, 24.03], [1.62, 5.72, 23.97], [0.14, 8.04, 24.04], [-1.14, 10.49, 24.09], [-2.58, 3.89, 13.19], [-4.68, 5.9, 13.2], [5.26, 3.01, 13.23], [-6.64, 8.07, 13.21], [3.22, 5.18, 13.25], [2.38, 2.38, 13.22], [2.04, 10.26, 13.08], [1.26, 7.38, 13.23], [0.36, 4.58, 13.25], [-0.48, 1.74, 13.19], [-0.87, 9.53, 13.17], [-1.66, 6.72, 13.2], [-3.77, 8.74, 13.16], [-4.21, 4.28, 14.68], [4.49, 6.43, 14.69], [3.66, 3.55, 14.71], [2.45, 8.6, 14.66], [1.61, 5.72, 14.72], [0.77, 2.87, 14.7], [0.38, 10.72, 14.66], [-0.44, 7.88, 14.68], [-1.29, 5.04, 14.68], [-2.12, 2.16, 14.64], [-2.54, 10.01, 14.66], [-3.36, 7.15, 14.67], [-5.42, 9.31, 14.64], [-2.53, 3.82, 16.08], [-4.6, 5.96, 16.09], [5.33, 3.08, 16.1], [-6.66, 8.12, 16.08], [3.26, 5.24, 16.1], [2.43, 2.37, 16.09], [2.03, 10.26, 16.06], [1.2, 7.4, 16.09], [0.36, 4.54, 16.1], [-5.84, 10.98, 16.08], [-0.87, 9.54, 16.08], [-1.7, 6.68, 16.08], [-3.77, 8.82, 16.07], [-4.18, 4.28, 17.53], [-6.24, 6.44, 17.53], [3.68, 3.56, 17.54], [2.45, 8.6, 17.52], [1.61, 5.72, 17.53], [0.78, 2.85, 17.53], [0.38, 10.73, 17.53], [-0.45, 7.87, 17.53], [-1.29, 5.01, 17.53], [-7.48, 11.46, 17.52], [-2.52, 10.01, 17.53], [-3.35, 7.15, 17.52], [-5.41, 9.31, 17.52], [-2.52, 3.81, 18.97], [-4.59, 5.96, 18.97], [5.34, 3.08, 18.98], [-6.65, 8.11, 18.96], [3.27, 5.24, 18.96], [-2.93, 11.68, 18.97], [-8.71, 10.26, 18.97], [1.21, 7.39, 18.96], [0.37, 4.53, 18.96], [-5.82, 10.98, 18.97], [-0.86, 9.53, 18.97], [-1.7, 6.68, 18.97], [-3.76, 8.82, 18.96], [-3.73, 8.82, 2.25], [0.31, 1.89, 2.19], [-1.07, 4.19, 2.15], [-2.44, 6.48, 2.18], [-1.0, 8.78, 2.18], [3.02, 1.79, 2.18], [1.66, 4.16, 2.13], [0.29, 6.48, 2.13], [1.68, 8.83, 2.14], [5.7, 1.81, 2.14], [4.32, 4.12, 2.14], [2.98, 6.5, 2.13], [4.35, 8.87, 2.18], [8.37, 1.87, 2.14], [6.99, 4.15, 2.14], [5.62, 6.46, 2.19], [-2.38, 8.03, 4.39], [1.66, 1.06, 4.39], [0.32, 3.4, 4.37], [-1.03, 5.72, 4.36], [0.32, 8.03, 4.35], [4.35, 1.05, 4.36], [2.99, 3.38, 4.36], [1.66, 5.71, 4.35], [3.0, 8.03, 4.35], [7.04, 1.06, 4.32], [5.67, 3.38, 4.33], [4.32, 5.7, 4.34], [-5.08, 8.03, 4.39], [-1.02, 1.07, 4.35], [-2.38, 3.4, 4.34], [-3.74, 5.71, 4.36], [-1.01, 7.27, 6.55], [-2.37, 9.6, 6.56], [1.66, 2.6, 6.58], [0.34, 4.92, 6.57], [1.65, 7.26, 6.56], [0.32, 9.6, 6.52], [4.34, 2.62, 6.55], [3.0, 4.93, 6.57], [4.34, 7.24, 6.55], [2.99, 9.57, 6.51], [7.03, 2.61, 6.5], [5.69, 4.94, 6.55], [-3.71, 7.26, 6.57], [-5.06, 9.57, 6.56], [-1.03, 2.59, 6.52], [-2.36, 4.93, 6.53], [0.31, 6.46, 8.78], [-1.02, 8.83, 8.72], [3.02, 1.83, 8.8], [1.7, 4.14, 8.78], [2.98, 6.5, 8.77], [1.59, 8.83, 8.75], [5.69, 1.86, 8.66], [4.4, 4.21, 8.77], [-5.01, 6.5, 8.77], [4.33, 8.8, 8.7], [8.36, 1.77, 8.66], [-3.65, 4.12, 8.7], [-2.33, 6.45, 8.71], [-3.67, 8.8, 8.8], [0.32, 1.78, 8.76], [-0.99, 4.1, 8.71], [1.66, 5.68, 11.12], [0.17, 7.9, 11.01], [1.58, 1.06, 11.06], [4.24, 5.9, 11.01], [2.76, 8.16, 11.04], [0.27, 10.67, 11.15], [3.44, 3.3, 11.12], [-4.68, 4.14, 11.13], [-5.24, 8.1, 10.97], [-6.57, 10.29, 10.93], [-2.32, 3.22, 10.82], [-0.96, 5.47, 11.02], [-3.29, 6.52, 11.15], [0.45, 3.3, 11.04], [-2.09, 8.68, 10.99]]}, "run_times": ["search for forms and paths on the learned potential PET-MAD, 15 runs (107 to 187 atoms): 2 to 2,558 s each on 8 vCPUs (AMD EPYC, Intel Xeon).", "search for forms and paths on the learned potential PET-MAD, 2 runs (186 to 188 atoms): 5,761 to 6,996 s each on 16 vCPUs (AMD EPYC, Intel Xeon).", "force constants on the learned potential PET-MAD, from which DFT's optimiser starts, 31 runs (186 to 187 atoms): 57 to 183 s each on 8 vCPUs (AMD EPYC, Intel Xeon).", "r²SCAN relaxations of forms, paths and saddles in the DFT code, 34 runs (186 to 187 atoms): 23 to 567 s each on one H100.", "r²SCAN single point, with a search for lower electronic states, in the DFT code, 16 runs (107 to 187 atoms): 36 to 114 s each on one H100.", "PBEsol stresses of the perfect crystal, for its lattice, in the DFT code (1 atoms): 6 s on 16 vCPUs (AMD EPYC).", "PBEsol single point, with a search for lower electronic states, in the DFT code, 8 runs (107 to 187 atoms): 22 to 61 s each on one H100.", "RPBE stresses of the perfect crystal, for its lattice, in the DFT code (1 atoms): 5 s on 16 vCPUs (AMD EPYC).", "RPBE single point, with a search for lower electronic states, in the DFT code, 8 runs (107 to 187 atoms): 24 to 63 s each on one H100.", "r²SCAN single point, with a search for lower electronic states, in the DFT code (187 atoms): 94 s on one H200.", "PBEsol single point, with a search for lower electronic states, in the DFT code, 2 runs (108 to 187 atoms): 21 to 45 s each on one H200.", "RPBE single point, with a search for lower electronic states, in the DFT code, 2 runs (108 to 187 atoms): 22 to 50 s each on one H200.", "r²SCAN relaxations of forms, paths and saddles in the DFT code, 6 runs (107 to 108 atoms): 607 to 1,227 s each on 16 vCPUs (AMD EPYC 9755, Intel Xeon, Intel Xeon Platinum 8124M)."]}